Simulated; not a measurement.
{"formula": "TiNBr", "space_group": "Pmmn", "property": "point defect", "of": {"defect": "interstitial N"}, "method": {"name": "HSE06 supercell at one k-point, with the atoms held where r²SCAN+rVV10 left them after a search in PBEsol, and corrected for its size", "program": "VASP 6.6.1, with our DFT code for the band gap and the permittivities, our DFT code for the step to the valence-band top, and pydefect 0.10.1 for the correction", "known_error": "This sort of defect wasn't checked systematically, but donors' levels deeper than 0.1 eV were 0.3 eV from measured ones on average, and anion vacancies' 0.5 eV. Any check of this hybrid's levels against measurement, here or in the notes, used r²SCAN's step from the supercell's highest filled level to the valence-band top. None was repeated with the hybrid's own step, which is used here. That step is calculated in our DFT code, and is taken to be the same in VASP."}, "notes": ["Charges from +3 to −3 were calculated, in a supercell of 48 atoms whose images lie 10.3 Å apart. There, at one mean-value k-point, away from Γ, VASP relaxed 23 defect structures with PBEsol, and then, with r²SCAN+rVV10, the best at each charge that the defect held. A relaxation stops, often at its first step in the second functional, once it is predicted to gain under 4 meV more in the first or 8 meV in the second, and that gain is counted. One that runs out of steps may have up to 50 meV left. The size correction (after Kumagai and Oba) uses a static permittivity of 5 to 78 by axis.", "Only its likeliest places were calculated, so a lower one may have been missed. Only the nearest neighbours are listed, so longer bonds may be left out."], "caution": "Some of these results are doubtful; see the notes after them.", "structure": {"origin_choice": 2, "cell": {"a": 3.354, "b": 3.913, "c": 8.333}, "sites": [["Ti", "2a", 0.25, 0.25, 0.0903], ["N", "2b", 0.25, 0.75, 0.041], ["Br", "2b", 0.25, 0.75, 0.6718]], "relaxed_in": "r²SCAN+rVV10", "starting_structure": "a measured one from the Crystallography Open Database"}, "values": {"host_band_gap_eV": 1.6, "stable_charges": [3, -1], "further_charges_may_be_stable": true, "transition_levels": [{"charges": "+3/-1", "above_valence_band_eV": null, "below_conduction_band_eV": null}]}, "ground_state": {"method": "r²SCAN+rVV10", "program": "our DFT code", "energy_above_hull_meV_per_atom": 0, "magnetic_order": "none"}, "notes_on_the_results": {"notes": ["VASP then ran HSE06 on five of the defect's structures and on the perfect cell, with the atoms held. Those are the states that were stable in r²SCAN or might become so, and the hybrid hasn't tested any other charge. The valence-band top is the perfect cell's highest level, moved by HSE06's own step from its k-point to the true top, and the gap of 1.6 eV is HSE06's by our DFT code. The step from the perfect cell's highest filled level to the valence-band top is 0.39 eV, by two HSE06 runs in our DFT code on r²SCAN+rVV10's structures: the perfect supercell at its one k-point, and the crystal's own cell on a k-mesh. Having only one k-point shifts that level, usually downwards through the exact exchange, and counting the step from it cancels that error.", "As the Fermi level rises through the gap, the defect's charge goes from +3 to −1.", "At a charge of −1, it has 1 N at 1.36 Å. At a charge of +3, it has 1 N at 1.13 Å, and one N atom has moved 0.8 Å towards it.", "At a charge of +3, HSE06 leaves a force of 1.6 eV/Å, net of any in the perfect cell, on an atom, so that state might gain up to some tenths of an eV by relaxing.", "The search stops at a charge of +3, though the defect has more electrons to lose. So a level may be missing where the Fermi level is low. Not every starting structure settled in the search for a distortion that traps an electron at a charge of +1, so a lower state at a charge of 0 may have been missed.", "At one or more charges, the potentials at the distant atoms, on which the correction for the supercell's size is aligned, disagree among themselves. So that correction is unusually uncertain there, and the values that it's likeliest to spoil aren't given.", "The remaining notes are on the crystal's structure and ground state.", "At its size, the gap in r²SCAN+rVV10 is typically 20 to 40% too narrow, by our tests, and can be under half the real one."]}, "run_times": {"this_property": ["Our DFT code, r²SCAN single point, 2 runs (6 atoms): 5 s (336 k-points) and 7 s (80 k-points) on 4 vCPUs.", "Our DFT code, r²SCAN single point with band energies, 2 runs (6 atoms, 210 k-points): 4 s (bands at 12 k-points) and 13 s (bands at 219 k-points) on 4 vCPUs.", "Our DFT code, HSE06 single point (6 atoms, 128 k-points): 12 s on 16 vCPUs (Intel Xeon).", "Our DFT code, r²SCAN single point with band energies (6 atoms, 216 k-points, bands at 4 k-points): 7 s on 4 vCPUs (Intel Xeon).", "Our DFT code, r²SCAN DFPT Γ-point phonons, permittivity and Born charges with their ground state (6 atoms, 210 k-points, 1,666-point k-mesh for the density and further k-points of its own for the field's response): 2.3 min on 16 vCPUs (Intel Xeon).", "pydefect, finite-size charge corrections, 36 runs: 2 to 3 s each on 4 vCPUs, summing to 77 s.", "Our DFT code, HSE06 single point of the perfect supercell for the step to the valence-band top (48 atoms, 1 k-point): 26 s on 16 vCPUs (Intel Xeon).", "Our DFT code, HSE06 single point with band edges for the step to the valence-band top (6 atoms, 168 k-points): 27 s on 16 vCPUs (Intel Xeon).", "Its runs, timed or not, include those on the perfect crystal, and the semilocal search for the defect's structures."]}}